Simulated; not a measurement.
{"formula": "Ba2BiInSe5", "space_group": "Cmc2_1", "property": "relaxed structure and ground state", "method": {"name": "vdW-DF3-opt2", "program": "VASP 6.6.1", "in_general": "The crystal is relaxed with density functional theory in VASP, a plane-wave PAW code, using vdW-DF3-opt2, a nonlocal van der Waals functional, with spin. DFT starts from a learned potential's guess (PET-MAD or PET-OMat) where that lies near the starting structure, and from the starting structure too where the guess goes far. A few collinear magnetic orders are tried wherever a moment survives, and the relaxation keeps the starting symmetry unless such an order lowers it. All this is at 0 K, for perfectly ordered crystals, without zero-point energy, spin–orbit coupling or a Hubbard U. VASP gives the energies, forces and stresses, and our own optimiser moves the atoms and the cell, with the stress corrected for the finite cutoff.", "caveats": ["Spin–orbit coupling, which is left out, may narrow or close this gap. In our tests on 266 insulators with bismuth, pooled over methods from PBE and r²SCAN to hybrids and G₀W₀, it took 0.45 eV off the gap in the median, and up to 1.7."]}, "values": {"volume_Å3_per_atom": 30.21, "density_g_per_cm3": 6.07, "formation_energy_eV_per_atom": -1.26, "band_gap_eV": 0.95, "least_direct_gap_eV": 1.09, "magnetic_order": "none"}, "structure": {"cell": {"a": 4.334, "b": 19.082, "c": 13.151}, "sites": [["Ba", "4a", 0, 0.1133, 0], ["Ba", "4a", 0, 0.1287, 0.3734], ["Bi", "4a", 0, 0.217, 0.6638], ["In", "4a", 0, 0.4421, 0.2434], ["Se", "4a", 0, 0.0453, 0.6287], ["Se", "4a", 0, 0.2841, 0.0157], ["Se", "4a", 0, 0.3116, 0.3223], ["Se", "4a", 0, 0.3606, 0.6846], ["Se", "4a", 0, 0.4955, 0.9167]], "relaxed_in": "vdW-DF3-opt2", "starting_structure": "a measured one from the Crystallography Open Database", "before_relaxation": {"space_group": "Cmc2_1", "cell": {"a": 4.328, "b": 19.117, "c": 13.181}, "sites": [["Ba", "4a", 0, 0.1128, 0], ["Ba", "4a", 0, 0.1284, 0.3758], ["Bi", "4a", 0, 0.218, 0.6638], ["In", "4a", 0, 0.4408, 0.2426], ["Se", "4a", 0, 0.0444, 0.6325], ["Se", "4a", 0, 0.2837, 0.0185], ["Se", "4a", 0, 0.3123, 0.321], ["Se", "4a", 0, 0.3587, 0.6855], ["Se", "4a", 0, 0.4965, 0.9127]]}}, "measured": ["Measured at an unlisted temperature: a = 4.328 Å, b = 19.117 Å and c = 13.181 Å (Lin et al., Journal of Materials Chemistry, 2012; COD 7215114). The relaxed volume is 0.3% smaller. In the measured cell, the relaxed fractional coordinates put every atom within 0.07 Å of its measured place."], "notes_on_the_results": {"notes": ["Relaxed Ba₂BiInSe₅: space group Cmc2_1, 18 atoms in the primitive cell, 30.21 Å³ per atom, 6.07 g/cm³", "Neighbours: Ba1 and Ba2 have 8 Se at 3.26 to 3.72 Å. Bi has 6 Se at 2.75 to 3.31 Å [BiSe₆ octahedron, uneven bonds, angles 84 to 96°]. In has 4 Se (1 at 2.57, 2 at 2.65 and 1 at 2.70 Å) [InSe₄ tetrahedron, angles 95 to 118°]. Se1 has 2 In at 2.65 Å (110° apart), 1 Bi at 3.31 Å and 2 Ba at 3.47 and 3.72 Å. Se2 has 2 Bi at 2.91 Å (96° apart) and 3 Ba (1 at 3.27 and 2 at 3.31 Å). Se3 has 1 In at 2.70 Å, 2 Bi at 3.06 Å and 3 Ba (2 at 3.49 and 1 at 3.56 Å). Se4 has 1 Bi at 2.75 Å and 4 Ba (2 at 3.29 and 2 at 3.30 Å). Se5 has 1 In at 2.57 Å and 4 Ba (2 at 3.26 and 2 at 3.31 Å). The shortest Bi–In distance is 3.87 Å.", "Formation energy: −1.260 eV per atom, from bcc Ba (space group Im-3m), rhombohedral Bi (space group R-3m), tetragonal In (space group I4/mmm) and trigonal Se (space group P3_121).", "Magnetism: no moments survive from a start with parallel spins.", "Band gap (vdW-DF3-opt2): 0.95 eV, indirect, from a point near k = (0.27, 1, 0) to Γ. The least direct gap is 1.09 eV, at Γ. Spin–orbit coupling, which is left out, may narrow or close this gap. In our tests on 266 insulators with bismuth, pooled over methods from PBE and r²SCAN to hybrids and G₀W₀, it took 0.45 eV off the gap in the median, and up to 1.7. Here k is in the reciprocal axes of the conventional cell."]}, "run_times": {"this_calculation": ["VASP, vdW-DF3-opt2 single point, 2 runs (18 atoms): 1.9 min (10 k-points, spin-polarised, light settings) and 2.9 min (40 k-points) on 32 vCPUs (Intel Xeon).", "The learned potential PET-OMat, finite-difference Hessian to precondition DFT's relaxation (18 atoms): 9 s on 4 vCPUs (AMD EPYC).", "VASP, vdW-DF3-opt2 relaxation (18 atoms, 10 k-points, 4 steps): 4.1 min on 32 vCPUs (Intel Xeon).", "VASP, vdW-DF3-opt2 single point with band energies (18 atoms, 20 k-points, bands at 64 k-points): 7.1 min on 32 vCPUs (Intel Xeon).", "Together these used 8.6 vCPU-hours."]}}